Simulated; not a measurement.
{"series": "Ions by the loss of H from CHₙCl, in the gas", "what_changes": "the number of H ligands, n", "about": "These values are gathered from the members' own records, and the series may have further members that aren't given here. A pair of members is compared in the methods that have both. The methods disagree on it if two put it in opposite orders, each by more than any stated margin, and it's otherwise too close to tell if one is within that margin. Signs are counted likewise. A percentage is null where the mean size is within the margin. Agreement between methods doesn't show that they're right.", "quantities": [{"quantity": "the threshold at 0 K of dissociative attachment, with the electron on what is lost, in eV", "methods_and_checks": ["A threshold is the least energy that an electron has to bring for the parts at rest, with no barrier or resonance calculated, and a negative one means that the step gives out energy. Single points in PySCF, in a triple-zeta basis with diffuse functions (quadruple zeta for CCSD(T)), on ωB97X-D3(BJ) structures, with a shared spin–orbit shift and, unless the value is vertical, zero-point energy. A member may never have been made. Each ion has the lowest form that any start reached. Other isomers weren't searched for, and may lie lower. Thresholds of attachment aren't checked against measurements."], "members": [{"member": "e⁻ + CHCl → CCl + H⁻", "note": "The methods disagree on the spin of CHCl: the triplet is lower in PBE0-D3(BJ), by up to 0.04 eV. The relaxed CHCl is taken as the singlet in every method. In the reference determinant of CCSD(T), CHCl is a mixture of spins (⟨S²⟩ is 0.42, against 0.00 for a pure singlet), which makes CCSD(T) less sure.", "ωB97M-V": 2.61, "PBE0-D3(BJ)": 2.63, "r²SCAN-D4": 2.67, "B2GP-PLYP-D3(BJ)": 2.74, "CCSD(T)": 2.57}, {"member": "e⁻ + CH2Cl → CHCl + H⁻", "note": "The methods disagree on the spin of CHCl: the triplet is lower in PBE0-D3(BJ), by up to 0.04 eV. The relaxed CHCl is taken as the singlet in every method. In the reference determinant of CCSD(T), CHCl is a mixture of spins (⟨S²⟩ is 0.42, against 0.00 for a pure singlet), which makes CCSD(T) less sure.", "ωB97M-V": 3.53, "PBE0-D3(BJ)": 3.92, "r²SCAN-D4": 3.73, "B2GP-PLYP-D3(BJ)": 3.88, "CCSD(T)": 3.61}, {"member": "e⁻ + CH3Cl → CH2Cl + H⁻", "ωB97M-V": 3.43, "PBE0-D3(BJ)": 3.46, "r²SCAN-D4": 3.29, "B2GP-PLYP-D3(BJ)": 3.61, "CCSD(T)": 3.49}], "agreement": {"margin": 0.05, "all methods": {"on_each_member's_sign": {"agree": 3, "disagree": 0}, "on_each_pair's_order": {"agree": 3, "disagree": 0}}, "PBE0-D3(BJ) against ωB97M-V": {"on_each_member's_sign": {"agree": 3, "disagree": 0}, "on_each_pair's_order": {"agree": 3, "disagree": 0}, "mean_difference": 0.147, "mean_absolute_difference_as_percent_of_the_mean_size": 4.6, "mean_absolute_difference_in_changes_between_members_as_percent_of_their_mean_size": 40.2}, "r²SCAN-D4 against ωB97M-V": {"on_each_member's_sign": {"agree": 3, "disagree": 0}, "on_each_pair's_order": {"agree": 3, "disagree": 0}, "mean_difference": 0.04, "mean_absolute_difference_as_percent_of_the_mean_size": 4.2, "mean_absolute_difference_in_changes_between_members_as_percent_of_their_mean_size": 37.0}, "B2GP-PLYP-D3(BJ) against ωB97M-V": {"on_each_member's_sign": {"agree": 3, "disagree": 0}, "on_each_pair's_order": {"agree": 3, "disagree": 0}, "mean_difference": 0.22, "mean_absolute_difference_as_percent_of_the_mean_size": 6.9, "mean_absolute_difference_in_changes_between_members_as_percent_of_their_mean_size": 23.9}, "CCSD(T) against ωB97M-V": {"on_each_member's_sign": {"agree": 3, "disagree": 0}, "on_each_pair's_order": {"agree": 3, "disagree": 0}, "mean_difference": 0.0333, "mean_absolute_difference_as_percent_of_the_mean_size": 1.9, "mean_absolute_difference_in_changes_between_members_as_percent_of_their_mean_size": 13.0}}}, {"quantity": "the threshold at 0 K of dissociative ionisation, in eV", "methods_and_checks": ["A threshold is the least energy that an electron has to bring for the parts at rest, with no barrier or resonance calculated, and a negative one means that the step gives out energy. Single points in PySCF, in a triple-zeta basis with diffuse functions (quadruple zeta for CCSD(T)), on ωB97X-D3(BJ) structures, with a shared spin–orbit shift and, unless the value is vertical, zero-point energy. A member may never have been made. Each ion has the lowest form that any start reached. Other isomers weren't searched for, and may lie lower. The check that follows covers only the members that are marked as within it. On 16 measured thresholds of dissociative ionisation (of halomethanes, three hydrides and three carbonyls), ωB97M-V is off by a mean of 0.25 eV (2.1%), which passes the limit of 3% that was set beforehand, as do its trends."], "members": [{"member": "e⁻ + CHCl → CCl⁺ + H + 2 e⁻", "note": "It's within the check. The methods disagree on the spin of CHCl: the triplet is lower in PBE0-D3(BJ), by up to 0.04 eV. The relaxed CHCl is taken as the singlet in every method. In the reference determinant of CCSD(T), CHCl is a mixture of spins (⟨S²⟩ is 0.42, against 0.00 for a pure singlet), which makes CCSD(T) less sure.", "ωB97M-V": 12.16, "PBE0-D3(BJ)": 12.29, "r²SCAN-D4": 12.45, "B2GP-PLYP-D3(BJ)": 12.14, "CCSD(T)": 12.08}, {"member": "e⁻ + CH2Cl → CHCl⁺ + H + 2 e⁻", "ωB97M-V": 13.44, "PBE0-D3(BJ)": 13.49, "r²SCAN-D4": 13.5, "B2GP-PLYP-D3(BJ)": 13.39, "CCSD(T)": 13.45}, {"member": "e⁻ + CH3Cl → CH2Cl⁺ + H + 2 e⁻", "note": "It's within the check.", "ωB97M-V": 12.86, "PBE0-D3(BJ)": 12.9, "r²SCAN-D4": 12.91, "B2GP-PLYP-D3(BJ)": 12.83, "CCSD(T)": 12.91}], "agreement": {"margin": 0.05, "all methods": {"on_each_member's_sign": {"agree": 3, "disagree": 0}, "on_each_pair's_order": {"agree": 3, "disagree": 0}}, "PBE0-D3(BJ) against ωB97M-V": {"on_each_member's_sign": {"agree": 3, "disagree": 0}, "on_each_pair's_order": {"agree": 3, "disagree": 0}, "mean_difference": 0.0733, "mean_absolute_difference_as_percent_of_the_mean_size": 0.6, "mean_absolute_difference_in_changes_between_members_as_percent_of_their_mean_size": 7.0}, "r²SCAN-D4 against ωB97M-V": {"on_each_member's_sign": {"agree": 3, "disagree": 0}, "on_each_pair's_order": {"agree": 3, "disagree": 0}, "mean_difference": 0.133, "mean_absolute_difference_as_percent_of_the_mean_size": 1.0, "mean_absolute_difference_in_changes_between_members_as_percent_of_their_mean_size": 18.7}, "B2GP-PLYP-D3(BJ) against ωB97M-V": {"on_each_member's_sign": {"agree": 3, "disagree": 0}, "on_each_pair's_order": {"agree": 3, "disagree": 0}, "mean_difference": -0.0333, "mean_absolute_difference_as_percent_of_the_mean_size": 0.3, "mean_absolute_difference_in_changes_between_members_as_percent_of_their_mean_size": 2.3}, "CCSD(T) against ωB97M-V": {"on_each_member's_sign": {"agree": 3, "disagree": 0}, "on_each_pair's_order": {"agree": 3, "disagree": 0}, "mean_difference": -0.00667, "mean_absolute_difference_as_percent_of_the_mean_size": 0.4, "mean_absolute_difference_in_changes_between_members_as_percent_of_their_mean_size": 10.2}}}, {"quantity": "the threshold at 0 K of dissociative attachment, with the electron on what remains, in eV", "methods_and_checks": ["A threshold is the least energy that an electron has to bring for the parts at rest, with no barrier or resonance calculated, and a negative one means that the step gives out energy. Single points in PySCF, in a triple-zeta basis with diffuse functions (quadruple zeta for CCSD(T)), on ωB97X-D3(BJ) structures, with a shared spin–orbit shift and, unless the value is vertical, zero-point energy. A member may never have been made. Each ion has the lowest form that any start reached. Other isomers weren't searched for, and may lie lower. Thresholds of attachment aren't checked against measurements."], "members": [{"member": "e⁻ + CHCl → CCl⁻ + H", "note": "The methods disagree on the spin of CHCl: the triplet is lower in PBE0-D3(BJ), by up to 0.04 eV. The relaxed CHCl is taken as the singlet in every method. In the reference determinant of CCSD(T), CHCl is a mixture of spins (⟨S²⟩ is 0.42, against 0.00 for a pure singlet), which makes CCSD(T) less sure.", "ωB97M-V": 2.21, "PBE0-D3(BJ)": 1.95, "r²SCAN-D4": 1.99, "B2GP-PLYP-D3(BJ)": 2.07, "CCSD(T)": 2.13}, {"member": "e⁻ + CH2Cl → CHCl⁻ + H", "ωB97M-V": 3.13, "PBE0-D3(BJ)": 3.15, "r²SCAN-D4": 3.12, "B2GP-PLYP-D3(BJ)": 3.14, "CCSD(T)": 3.1}, {"member": "e⁻ + CH3Cl → CH2Cl⁻ + H", "ωB97M-V": 3.53, "PBE0-D3(BJ)": 3.56, "r²SCAN-D4": 3.52, "B2GP-PLYP-D3(BJ)": 3.56, "CCSD(T)": 3.55}], "agreement": {"margin": 0.05, "all methods": {"on_each_member's_sign": {"agree": 3, "disagree": 0}, "on_each_pair's_order": {"agree": 3, "disagree": 0}}, "PBE0-D3(BJ) against ωB97M-V": {"on_each_member's_sign": {"agree": 3, "disagree": 0}, "on_each_pair's_order": {"agree": 3, "disagree": 0}, "mean_difference": -0.07, "mean_absolute_difference_as_percent_of_the_mean_size": 3.5, "mean_absolute_difference_in_changes_between_members_as_percent_of_their_mean_size": 22.0}, "r²SCAN-D4 against ωB97M-V": {"on_each_member's_sign": {"agree": 3, "disagree": 0}, "on_each_pair's_order": {"agree": 3, "disagree": 0}, "mean_difference": -0.08, "mean_absolute_difference_as_percent_of_the_mean_size": 2.7, "mean_absolute_difference_in_changes_between_members_as_percent_of_their_mean_size": 15.9}, "B2GP-PLYP-D3(BJ) against ωB97M-V": {"on_each_member's_sign": {"agree": 3, "disagree": 0}, "on_each_pair's_order": {"agree": 3, "disagree": 0}, "mean_difference": -0.0333, "mean_absolute_difference_as_percent_of_the_mean_size": 2.0, "mean_absolute_difference_in_changes_between_members_as_percent_of_their_mean_size": 12.9}, "CCSD(T) against ωB97M-V": {"on_each_member's_sign": {"agree": 3, "disagree": 0}, "on_each_pair's_order": {"agree": 3, "disagree": 0}, "mean_difference": -0.03, "mean_absolute_difference_as_percent_of_the_mean_size": 1.5, "mean_absolute_difference_in_changes_between_members_as_percent_of_their_mean_size": 7.6}}}]}